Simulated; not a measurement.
{"formula": "CaFe2Cl6", "space_group": "C2/m", "property": "effective masses", "method": {"name": "r²SCAN+U+rVV10 without spin–orbit coupling or phonons, as the bare bands' conductivity masses, averaged over each edge's carriers at 300 K", "program": "The DFT code and BoltzTraP2 26.3.1"}, "notes": ["The layers lie in the ab plane.", "A carrier's mass is the harmonic mean over directions.", "The distance to the next band is the least at one k-point, among the states within 0.1 eV of the edge.", "The moments are held in their order, which a real crystal may have lost at 300 K. Another order, even of nearly the same energy, can halve or double a heavy mass.", "Values are capped at 50 mₑ. A heavier mass is only rough, and the interpolation's noise can make it far too light.", "These masses can depend strongly on the U, and with the same U two codes differed by a quarter in one of our tests. Real carriers in such a crystal may hop as small polarons, which are left out.", "The remaining notes are on the crystal's structure and ground state.", "In our tests on five chlorides and bromides, the gap in r²SCAN with a U was up to 1.5 eV too narrow.", "r²SCAN+U+rVV10 can choose the wrong magnetic order, or give one to a crystal that really has none.", "With a U, an order of the d orbitals can distort a crystal far more than it really does."], "caution": "Some of these results are doubtful; see the notes after them.", "structure": {"cell": {"a": 6.492, "b": 11.108, "c": 5.892, "beta": 90.05}, "sites": [["Ca", "2a", 0, 0, 0], ["Fe", "4g", 0, 0.3325, 0], ["Cl", "4i", 0.3575, 0, 0.7621], ["Cl", "8j", 0.1764, 0.1802, 0.2387]], "relaxed_in": "r²SCAN+U+rVV10 (U = 2.5 eV on Fe)", "starting_structure": "a calculated one, made by putting other elements into a structure from the Materials Project or the Crystallography Open Database and relaxing it with the learned potential PET-OMat"}, "values": {"electron_mass_mₑ": 3.8, "electron_masses_by_direction_mₑ": {"along b": 1.6, "along a": 5.6, "along c": "over 50"}, "electron_mass_within_layers_mₑ": 2.5, "electron_density_of_states_mass_mₑ": 4.5, "effective_density_of_conduction_states_at_300_K_per_cm3": 2.4e+20, "distance_to_the_next_conduction_band_of_its_spin_eV": 0.19, "hole_mass_mₑ": 7.2, "hole_masses_by_direction_mₑ": {"along a": 3.0, "along b": 12, "along c": "over 50"}, "hole_mass_within_layers_mₑ": 4.8, "hole_density_of_states_mass_mₑ": 5.9, "effective_density_of_valence_states_at_300_K_per_cm3": 3.6e+20, "distance_to_the_next_valence_band_of_its_spin_eV": 0.14}, "ground_state": {"method": "r²SCAN+U+rVV10", "program": "dft", "energy_above_hull_meV_per_atom": 29, "magnetic_order": "antiferromagnetic", "kind_of_order_is_decided_in_this_method": false}, "notes_on_the_results": {"notes": ["Electrons: 1.63 mₑ along b, 5.59 along a and 6500 along c, with a harmonic mean of 3.78. Within the layers the mass runs from 1.63 mₑ along b to 5.59 along a, with a harmonic mean of 2.52. Their density-of-states mass, with all bands and valleys, is 4.51 mₑ. At the edge's own wavevector, the next band of its spin lies 0.28 eV higher. Among the states within 0.1 eV of the edge, that vertical distance falls to about 0.19 eV.", "Holes: 3.05 mₑ along a, 11.9 along b and 190 along c, with a harmonic mean of 7.19. Within the layers the mass runs from 3.05 mₑ along a to 11.9 along b, with a harmonic mean of 4.85. Their density-of-states mass, with all bands and valleys, is 5.91 mₑ. At the edge's own wavevector, the next band of its spin lies 0.24 eV lower. Among the states within 0.1 eV of the edge, that vertical distance falls to about 0.14 eV.", "The magnetic cell is twice as large as the crystal's primitive cell. That folds the bands, so the next band can be the same one, brought from another wavevector.", "The remaining notes are on the crystal's structure and ground state.", "The crystal's relaxation began in space group P-31m with 9 atoms in the primitive cell, and didn't keep that symmetry.", "The magnetic order is undecided, since the lowest states are too close to rank with confidence.", "The gap depends on the order: in r²SCAN+U+rVV10 and on the same k-points, another state, with a net moment of 8.0 μB per formula unit, has a gap that is 0.08 eV narrower."], "on_the_method": {"known_error": "We have no test on magnets or on bands as narrow as its electrons' and holes', whose masses depend strongly on the functional and the U, and whose real carriers often hop as small polarons."}}, "run_times": {"this_property": ["r²SCAN+U+rVV10 single point with band energies, 5 runs (18 atoms, 96 k-points, spin-polarised): from 38 s (bands at 39 k-points) to 3.0 min (bands at 320 k-points) on 16 vCPUs (Intel Xeon), summing to 9.3 min.", "BoltzTraP2, band interpolation and Boltzmann transport (18 atoms, 10 bands, 455 irreducible k-points): 5 s on 4 vCPUs (Intel Xeon).", "Together these used 2.5 vCPU-hours."]}}